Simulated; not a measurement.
{"formula": "Ba3InB9O18", "space_group": "P6_3/m", "property": "electric field gradients and quadrupole couplings", "method": {"name": "r²SCAN", "program": "dft", "known_error": "In our tests on 74 crystals, 83 quadrupole couplings of various elements lay typically 10% from the measured ones, and within 25% four times in five, though small ones can be far off."}, "notes": ["The gradients are for atoms at rest. Vzz is the tensor's principal value of largest size. A coupling is the size of eQVzz/h, for the isotope's tabulated quadrupole moment Q (Stone, IAEA, INDC(NDS)-0833, 2021). A site's number counts its element's sites in the structure's order.", "Spin–orbit coupling is left out, which can move the gradients at and beside In. In our tests it moved some heavy elements' by next to nothing, and Bi's in Bi₂Se₃ by over half.", "The remaining notes are on the crystal's structure and ground state.", "The gap in r²SCAN is typically 20 to 30% too narrow, by our tests."], "structure": {"cell": {"a": 7.169, "c": 16.518}, "sites": [["Ba", "2a", 0, 0, 0.25], ["Ba", "4f", "1/3", "2/3", 0.1276], ["In", "2b", 0, 0, 0], ["B", "6h", 0.4945, 0.1153, 0.25], ["B", "12i", 0.1672, 0.446, 0.5788], ["O", "6h", 0.0839, 0.4155, 0.25], ["O", "6h", 0.4567, 0.2899, 0.25], ["O", "12i", 0.0067, 0.2438, 0.5796], ["O", "12i", 0.1208, 0.6147, 0.5783]], "relaxed_in": "r²SCAN", "starting_structure": "a calculated one from the Materials Project"}, "values": {"sites": {"Ba1": {"Vzz_1e21_V_per_m2": 18.0, "asymmetry": 0.0, "isotope": "137Ba", "quadrupole_coupling_size_MHz": 103, "highest_NQR_line_MHz": 51.4}, "Ba2": {"Vzz_1e21_V_per_m2": 5.15, "asymmetry": 0.0, "isotope": "137Ba", "quadrupole_coupling_size_MHz": 29.4, "highest_NQR_line_MHz": 14.7}, "In": {"Vzz_1e21_V_per_m2": -2.98, "asymmetry": 0.0, "Vzz_axis": "along c", "isotope": "115In", "quadrupole_coupling_size_MHz": 55.6, "highest_NQR_line_MHz": 9.27}, "B1": {"Vzz_1e21_V_per_m2": 2.56, "asymmetry": 0.68, "isotope": "11B", "quadrupole_coupling_size_MHz": 2.51, "highest_NQR_line_MHz": 1.35}, "B2": {"Vzz_1e21_V_per_m2": 2.59, "asymmetry": 0.61, "isotope": "11B", "quadrupole_coupling_size_MHz": 2.54, "highest_NQR_line_MHz": 1.35}, "O1": {"Vzz_1e21_V_per_m2": -5.98, "asymmetry": 0.3, "isotope": "17O", "quadrupole_coupling_size_MHz": 3.7, "highest_NQR_line_MHz": 1.09}, "O2": {"Vzz_1e21_V_per_m2": 7.81, "asymmetry": 0.43, "isotope": "17O", "quadrupole_coupling_size_MHz": 4.83, "highest_NQR_line_MHz": 1.4}, "O3": {"Vzz_1e21_V_per_m2": -6.77, "asymmetry": 0.6, "isotope": "17O", "quadrupole_coupling_size_MHz": 4.19, "highest_NQR_line_MHz": 1.19}, "O4": {"Vzz_1e21_V_per_m2": 7.92, "asymmetry": 0.46, "isotope": "17O", "quadrupole_coupling_size_MHz": 4.9, "highest_NQR_line_MHz": 1.41}}}, "ground_state": {"method": "r²SCAN", "program": "dft", "energy_above_hull_meV_per_atom": 4, "magnetic_order": "none"}, "notes_on_the_results": {"notes": ["By Löwdin's projections, In's p orbital along the axis of Vzz holds 0.40 electrons, and the two across it 0.35 each on average. These counts move charge from anions to cations, so they compare only between sites with like neighbours, and to about 0.03 electron. In our tests an imbalance of under 0.2 electron followed the gradient poorly."]}, "run_times": {"this_property": ["r²SCAN single point with electric field gradients (62 atoms, 81 k-points): 12 s on 16 vCPUs (AMD EPYC).", "r²SCAN single point (62 atoms, 81 k-points): 44 s on 16 vCPUs (AMD EPYC).", "Together these used 15 vCPU-minutes."]}}